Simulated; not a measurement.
{"formula": "ScVO2(SeO3)2", "space_group": "P2_1/c", "property": "point defect", "of": {"defect": "interstitial O"}, "method": {"name": "r²SCAN supercell at one k-point, searched from several starting structures in PBEsol, corrected for its size, and set against HSE06's band edges", "program": "VASP 6.6.1, with our DFT code for the band edges and the permittivity, and pydefect 0.10.1 for the correction"}, "notes": ["Charges from 0 to −2 were calculated, in a supercell of 96 atoms whose images lie 9.2 Å apart. There, at one mean-value k-point, away from Γ, VASP relaxed nine defect structures with PBEsol, and then, with r²SCAN, the best at each charge that the defect held. A relaxation stops, often at its first step in the second functional, once it is predicted to gain under 4 meV more in the first or 8 meV in the second, and that gain is counted. One that runs out of steps may have up to 50 meV left. The size correction (after Kumagai and Oba) uses a static permittivity of 7.0 to 10.4 by axis.", "Only its likeliest places were calculated, so a lower one may have been missed. Only the nearest neighbours are listed, so longer bonds may be left out. In such a compound of V, HSE06's gap may be too wide as well as too narrow, and the levels' depths err with it. The edges' error also passes into the formation energies of charged states, and of those with a shallow or localised carrier.", "The remaining notes are on the crystal's structure and ground state.", "A real form can lie above another if it is made at high pressure or temperature. DFT can also misrank two forms, as r²SCAN puts rutile above anatase, and hcp Co above bcc.", "In our tests on thirteen oxides of pentavalent V, the gap in r²SCAN was from 13% narrower than the measured one to 30% wider, and more often wider."], "caution": "Some of these results are doubtful; see the notes after them.", "structure": {"cell": {"a": 6.621, "b": 15.919, "c": 6.683, "beta": 92.87}, "sites": [["Sc", "4e", 0.0584, 0.1983, 0.3555], ["V", "4e", 0.3314, 0.0166, 0.3152], ["Se", "4e", 0.0417, 0.1049, 0.851], ["Se", "4e", 0.4338, 0.684, 0.9731], ["O", "4e", 0.0247, 0.1766, 0.0361], ["O", "4e", 0.07, 0.1818, 0.6776], ["O", "4e", 0.1205, 0.0688, 0.3676], ["O", "4e", 0.2088, 0.5809, 0.6926], ["O", "4e", 0.2511, 0.6836, 0.1374], ["O", "4e", 0.37, 0.2177, 0.3828], ["O", "4e", 0.4242, 0.0618, 0.1301], ["O", "4e", 0.4956, 0.5723, 0.9694]], "relaxed_in": "r²SCAN", "starting_structure": "a measured one from the Crystallography Open Database"}, "values": {"host_band_gap_eV": 3.96, "stable_charges": [0, -2], "further_charges_may_be_stable": true, "transition_levels": [{"charges": "0/-2", "above_valence_band_eV": 2.86, "below_conduction_band_eV": 1.1}], "formation_energy_with_fermi_level_at_valence_band_top_eV": {"0": 1.45, "-2": 7.17}, "formation_energy_with_fermi_level_in_mid_gap_eV": 1.45, "growth_for_these_energies": {"favours_the_defect": "most", "chemical_potentials_from_elements_at_0_K_eV": {"O": -1.1}, "in_equilibrium_with": ["O₂ gas at 1000 K and 1 bar"]}, "opposite_growth": {"chemical_potentials_from_elements_at_0_K_eV": {"O": -1.12}, "in_equilibrium_with": ["elemental Se", "solid Sc₂(SeO₃)₃ from the Materials Project", "solid ScV₃O₉ from Alexandria"], "adds_to_formation_energy_eV": 0.02}}, "ground_state": {"method": "r²SCAN", "program": "our DFT code", "energy_above_hull_meV_per_atom": 7, "magnetic_order": "none"}, "notes_on_the_results": {"notes": ["Aligned by the mean electrostatic potential, HSE06's valence-band top lies 0.57 eV below r²SCAN's, and its conduction-band bottom 0.64 eV above r²SCAN's, whose gap is 2.75 eV with the supercell's settings. Unless it is said below, a deep level stays put while those edges move, so its depth changes by that edge's shift.", "The level (0/−2) takes more than one electron at once (negative U), and there the charge −1 lies 0.63 eV higher with its hole self-trapped (and its self-interaction taken out).", "At a charge of −2, it has 1 V at 1.89 Å and 2 Se at 1.92 to 2.23 Å. At a charge of 0, it has 1 Se at 1.60 Å.", "From its element at 0 K, whatever else that would form, it costs 1.10 eV less.", "No run was made at a positive charge, since the search stops where PBEsol shows no level of the defect's own for more holes, so such a state isn't ruled out.", "These further numbers aren't settled. The distortion that traps the hole costs 0.95 eV, so that its light would peak at 0.78 eV.", "With the Fermi level at the valence-band top, the formation energy is 4.94 eV at a charge of −1. By these runs that charge is never stable.", "O₂ is taken as no richer than at 1000 K and 1 bar, and all else is at 0 K. With the Fermi level less than 0.37 eV below the conduction-band bottom its energy is below zero, so it would form until it had pushed the Fermi level back.", "The remaining notes are on the crystal's structure and ground state.", "The crystal lies 7 meV per atom above another structure of this formula, a measured one (COD 4336278) in space group P2_1/c too but with its atoms arranged differently."], "on_the_method": {"known_error": "This sort of defect wasn't checked systematically, but donors' levels deeper than 0.1 eV were 0.4 eV from measured ones on average, and anion vacancies' 0.6 eV; formation energies were 0.5 eV off for Schottky and Frenkel pairs, nearly all in halides, and a like calculation of neutral oxygen vacancies was 0.8 eV off."}}, "run_times": {"this_property": ["Our DFT code, r²SCAN single point (48 atoms, 16 k-points): 14 s on 16 vCPUs (AMD EPYC).", "Our DFT code, HSE06 single point with band energies (48 atoms, 16 k-points, bands at 1 k-point): 7.8 min on 32 vCPUs (AMD EPYC).", "Our DFT code, r²SCAN single point with band energies (48 atoms, 30 k-points, bands at 4 k-points): 20 s on 16 vCPUs (AMD EPYC).", "Our DFT code, r²SCAN DFPT Γ-point phonons, permittivity and Born charges with their ground state (48 atoms, 24 k-points, further k-points of its own for the field's response): 5.2 min on 16 vCPUs (AMD EPYC).", "pydefect, finite-size charge corrections, 15 runs: 2 to 14 s each on 4 vCPUs (Intel Xeon), summing to 72 s.", "Its runs, timed or not, include those on the perfect crystal, and any on an element, but not those behind its hull of competing phases."]}}